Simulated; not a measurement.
{"material": "amorphous Hf₈₇Al₈Si₅ oxide", "family": "amorphous high-κ oxides", "design": {"base": "Hf", "second": "Si", "second_percent": 5, "third": "Al", "third_percent": 8, "fourth": null, "fourth_percent": 0, "nitrogen": 0}, "nominal_atomic_percent": {"Al": 2.7, "Hf": 29.39, "O": 66.22, "Si": 1.69}, "method": "One cell of this glass, which learned potentials quenched from the melt and DFT then relaxed. One cell's values scatter about the glass's. Springs kept the hot anions from pairing. So fast a quench leaves more disorder than a real glass has, and the composition may really crystallise or unmix. VASP then calculated the cells in r²SCAN+rVV10 at one k-point, without spin. A cell counts as relaxed if no force is over 0.15 eV/Å. A learned potential proposes how the ions follow a strain or a field, and directions in which it slides are pinned. That can leave one cell's modulus a fifth too high. The moduli are Voigt's averages, an upper bound. Neighbours are counted within 1.32 times the cation's usual distance to its three nearest anions, and their means are over the cations. The mean bond length averages each kind of bond's median. The formation energy is from the elements' crystals and molecules, whose runs had their own cutoff and k-meshes, with no correction. The electrons' responses are plain r²SCAN's. The spectrum is of independent electrons on a finer mesh, with the empty bands raised by HSE06's shift. Tauc's line is fitted where α is 30,000 to 200,000 per cm, and no gap is given where it ends well below the cells' lowest transitions. The index is at 633 nm, from ε∞ in a finite field, with that spectrum's dispersion.", "check_against_measurements": {"summary": "Against measurements on dense films and bulk glasses of oxides and oxynitrides, this method's mean error, and its root-mean-square error in a change, were: density 1% low and 5% (45 cases); Young's modulus 18% low and 21% (29 cases); index 1% high and 3% (34 cases); dielectric constant κ 3% low and 37% (76 cases); Tauc gap 13% low and 23% (31 cases, and 1 with no value). Over amorphous materials of all sorts, they were 1% high and 2% for 50 bond lengths, and 1% high and 13% for 53 coordination numbers. No formation energy or thermal conductivity was compared.", "properties": {"density": {"bar": "met", "least_change_taken_as_resolved": "12%"}, "Young's modulus": {"bar": "missed, with an error in a change of 21% (23% among films), against a bar of 11% and 64% for predicting no change", "least_change_taken_as_resolved": "26%"}, "refractive index": {"bar": "missed, with an error in a change of 4.1% among films, against a bar of 3.5% and 19% for predicting no change", "least_change_taken_as_resolved": "7%"}, "dielectric constant κ": {"bar": "missed, with an error in a change of 37% (45% among films), against a bar of 15% and 90% for predicting no change", "least_change_taken_as_resolved": "57%"}, "Tauc gap": {"bar": "missed, with an error in a change of 23%, against a bar of 9% and 39% for predicting no change", "least_change_taken_as_resolved": "26%"}, "mean bond length": {"bar": "missed, with an error in a change of 2.7% among films, against a bar of 2% and 22% for predicting no change", "least_change_taken_as_resolved": "4%"}, "mean coordination number": {"bar": "missed, with an error in a change of 13% (15% among films), against a bar of 10% and 69% for predicting no change", "least_change_taken_as_resolved": "17%"}}}, "atoms_in_the_cell": {"Al": 2, "Hf": 29, "O": 65, "Si": 2}, "density_g_per_cm3": 8.868, "youngs_modulus_gpa": 172.845, "mean_coordination": 6.212, "mean_bond_length_angstrom": 2.078, "formation_energy_ev_per_atom": -3.666, "static_dielectric_constant": 17.701, "refractive_index": 2.051, "tauc_gap_ev": 5.581, "bulk_modulus_gpa": 150.108, "shear_modulus_gpa": 66.068, "electronic_dielectric_constant": 4.093, "hse06_gap_between_levels_at_gamma_ev": 5.535, "failures": [], "structure_from_the_learned_potential": {"cubic_cell_side_angstrom": 10.616, "positions_angstrom": {"Al": [[9.61, 1.801, 1.771], [0.199, 9.21, 10.284]], "Hf": [[2.801, 3.497, 1.656], [5.611, 7.506, 1.87], [6.647, 2.542, 0.805], [0.666, 4.271, 7.476], [4.217, 0.103, 2.248], [5.843, 5.827, 6.331], [7.433, 9.922, 0.23], [2.254, 9.126, 7.514], [8.327, 7.954, 3.984], [2.661, 1.513, 6.958], [4.63, 10.584, 9.132], [5.458, 7.272, 9.224], [6.001, 2.207, 6.672], [1.81, 1.031, 0.029], [0.225, 5.626, 3.727], [2.395, 6.875, 10.059], [7.132, 0.35, 3.765], [5.124, 9.32, 5.748], [0.049, 0.849, 5.188], [7.906, 3.475, 3.655], [1.05, 8.853, 2.586], [9.531, 1.462, 8.344], [7.839, 9.587, 7.387], [4.284, 3.732, 9.251], [0.215, 4.45, 0.091], [8.816, 6.855, 1.029], [2.771, 3.782, 5.037], [7.97, 4.46, 8.704], [3.454, 7.164, 4.25]], "O": [[2.501, 0.385, 8.752], [0.677, 10.298, 1.188], [6.422, 4.123, 2.26], [7.452, 6.748, 2.636], [3.943, 5.573, 5.414], [9.884, 7.642, 2.705], [7.934, 9.504, 2.651], [1.131, 4.974, 5.655], [3.587, 10.564, 0.263], [0.147, 0.354, 9.536], [3.679, 8.437, 8.891], [9.368, 5.27, 7.2], [9.302, 4.512, 4.361], [9.229, 1.556, 3.549], [9.204, 0.325, 6.594], [1.156, 7.89, 0.686], [4.018, 5.714, 8.965], [1.737, 2.016, 5.027], [7.398, 9.388, 5.222], [7.613, 6.597, 5.59], [4.083, 3.511, 3.379], [5.641, 4.094, 7.328], [5.668, 9.451, 1.434], [1.085, 5.473, 9.055], [6.851, 6.079, 8.242], [8.93, 7.934, 7.445], [5.559, 7.761, 6.999], [4.573, 3.333, 0.647], [6.246, 4.621, 4.606], [3.886, 10.369, 6.979], [8.397, 0.957, 0.81], [7.846, 2.602, 7.762], [4.18, 2.299, 5.757], [5.324, 7.941, 4.092], [4.572, 1.903, 8.326], [2.744, 1.506, 1.992], [6.865, 7.281, 0.257], [5.165, 10.583, 4.167], [0.199, 9.919, 4.031], [8.31, 10.574, 9.005], [1.315, 10.514, 6.462], [4.519, 5.935, 2.768], [9.162, 8.642, 0.095], [9.928, 3.388, 9.125], [0.459, 2.568, 1.063], [6.051, 1.366, 2.37], [9.949, 7.087, 5.167], [2.091, 5.203, 0.716], [1.697, 4.242, 3.297], [6.262, 9.18, 9.144], [3.144, 8.292, 5.836], [1.666, 7.053, 3.475], [4.263, 7.191, 0.416], [6.223, 0.165, 6.958], [1.045, 8.333, 8.889], [6.466, 3.802, 9.833], [9.016, 5.479, 10.178], [8.486, 3.196, 1.693], [3.093, 9.14, 2.885], [10.18, 5.379, 1.765], [7.124, 2.07, 4.951], [0.355, 2.243, 7.093], [6.078, 0.883, 10.3], [2.608, 3.579, 7.344], [2.424, 2.918, 10.079]], "Si": [[9.025, 6.674, 6.454], [5.277, 4.59, 3.283]]}}, "structure_relaxed_by_dft": {"cubic_cell_side_angstrom": 10.581, "positions_angstrom": {"Al": [[9.572, 1.815, 1.761], [0.199, 9.167, 10.253]], "Hf": [[2.796, 3.485, 1.654], [5.6, 7.476, 1.861], [6.613, 2.551, 0.779], [0.664, 4.24, 7.459], [4.214, 0.107, 2.239], [5.805, 5.828, 6.303], [7.413, 9.898, 0.251], [2.244, 9.091, 7.489], [8.291, 7.933, 3.98], [2.645, 1.496, 6.92], [4.627, 10.537, 9.089], [5.453, 7.243, 9.2], [5.985, 2.197, 6.667], [1.812, 1.021, 0.016], [0.232, 5.596, 3.733], [2.386, 6.846, 10.024], [7.124, 0.364, 3.751], [5.106, 9.302, 5.722], [0.033, 0.853, 5.186], [7.872, 3.478, 3.639], [1.037, 8.811, 2.583], [9.487, 1.441, 8.326], [7.788, 9.533, 7.38], [4.249, 3.721, 9.18], [0.216, 4.43, 0.098], [8.798, 6.83, 1.036], [2.778, 3.775, 5.031], [7.963, 4.452, 8.682], [3.444, 7.172, 4.208]], "O": [[2.492, 0.365, 8.714], [0.703, 10.248, 1.175], [6.395, 4.124, 2.233], [7.436, 6.713, 2.636], [3.92, 5.572, 5.394], [9.848, 7.621, 2.707], [7.893, 9.47, 2.614], [1.126, 4.953, 5.649], [3.583, 10.531, 0.255], [0.149, 0.331, 9.498], [3.683, 8.42, 8.855], [9.336, 5.236, 7.177], [9.264, 4.501, 4.371], [9.165, 1.555, 3.532], [9.157, 0.322, 6.577], [1.119, 7.828, 0.699], [3.998, 5.713, 8.912], [1.714, 2.022, 5.012], [7.37, 9.383, 5.203], [7.592, 6.584, 5.581], [4.081, 3.491, 3.37], [5.576, 4.087, 7.285], [5.642, 9.416, 1.42], [1.078, 5.455, 9.022], [6.824, 6.048, 8.206], [8.915, 7.901, 7.447], [5.592, 7.774, 6.988], [4.553, 3.311, 0.625], [6.229, 4.631, 4.586], [3.86, 10.34, 6.943], [8.388, 0.979, 0.776], [7.811, 2.6, 7.729], [4.162, 2.283, 5.729], [5.347, 7.9, 4.082], [4.552, 1.89, 8.295], [2.737, 1.493, 1.983], [6.849, 7.234, 0.256], [5.146, 10.551, 4.145], [0.164, 9.892, 4.009], [8.273, 10.533, 8.978], [1.304, 10.461, 6.417], [4.481, 5.917, 2.749], [9.126, 8.621, 0.1], [9.89, 3.356, 9.108], [0.468, 2.563, 1.078], [6.036, 1.356, 2.344], [9.933, 7.069, 5.162], [2.093, 5.188, 0.715], [1.709, 4.233, 3.294], [6.255, 9.141, 9.135], [3.156, 8.254, 5.827], [1.644, 7.032, 3.481], [4.247, 7.17, 0.413], [6.181, 0.158, 6.962], [1.051, 8.289, 8.872], [6.433, 3.795, 9.772], [9.0, 5.462, 10.142], [8.46, 3.213, 1.676], [3.104, 9.071, 2.879], [10.157, 5.359, 1.773], [7.082, 2.075, 4.938], [0.351, 2.224, 7.07], [6.061, 0.881, 10.254], [2.61, 3.565, 7.344], [2.393, 2.915, 10.037]], "Si": [[9.004, 6.65, 6.443], [5.258, 4.584, 3.265]]}}, "run_times": ["melt and quench on the learned potential PET-MAD-S 1.6 (with VASP's single points, to correct its pressure), 6 runs (98 to 101 atoms): 6,423 to 7,431 s each on 4 vCPUs (AMD EPYC).", "r²SCAN+rVV10 relaxation in VASP, 6 runs (98 to 101 atoms): 412 to 856 s each on 16 vCPUs (AMD EPYC).", "r²SCAN response to a field in VASP, 4 runs (98 to 101 atoms): 1,271 to 1,674 s each on 16 vCPUs (AMD EPYC).", "r²SCAN+rVV10 force constants in VASP, 4 runs (98 to 101 atoms): 509 to 1,055 s each on 16 vCPUs (AMD EPYC).", "r²SCAN+rVV10 elastic constants in VASP, 5 runs (98 to 101 atoms): 770 to 1,410 s each on 16 vCPUs (AMD EPYC, Intel Xeon).", "HSE06 levels in VASP, 4 runs (98 to 101 atoms): 149 to 354 s each on 16 vCPUs (AMD EPYC, Intel Xeon).", "r²SCAN optical spectrum in VASP, 4 runs (98 to 101 atoms): 462 to 948 s each on 16 vCPUs (AMD EPYC).", "r²SCAN+rVV10 elastic constants in VASP, with no result: 1,170 s on 16 vCPUs (AMD EPYC)."]}